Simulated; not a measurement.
{"formula": "VCu3Au4", "space_group": "Pmma", "property": "electric field gradients and quadrupole couplings", "method": {"name": "r²SCAN", "program": "dft", "known_error": "These runs use the DFT code's usual PAW data, as the ground state did."}, "notes": ["The gradients are for atoms at rest. Vzz is the tensor's principal value of largest size. A coupling is the size of eQVzz/h, for the isotope's tabulated quadrupole moment Q (Stone, IAEA, INDC(NDS)-0833, 2021). A site's number counts its element's sites in the structure's order.", "Spin–orbit coupling is left out, which can move the gradients at and beside Au. In our tests it moved some heavy elements' by next to nothing, and Bi's in Bi₂Se₃ by over half.", "The remaining notes are on the crystal's structure and ground state.", "r²SCAN can give a metal moments that are too large, or that the real one lacks, and can choose the wrong order."], "caution": "Some of these results are doubtful; see the notes after them.", "structure": {"cell": {"a": 9.068, "b": 5.664, "c": 4.675}, "sites": [["V", "2a", 0, 0, 0], ["Cu", "2b", 0, 0.5, 0], ["Cu", "2e", 0.25, 0, 0.369], ["Cu", "2f", 0.25, 0.5, 0.373], ["Au", "4h", 0, 0.2536, 0.5], ["Au", "4k", 0.25, 0.2537, 0.8819]], "relaxed_in": "r²SCAN", "starting_structure": "a calculated one from the Alexandria database"}, "values": {"sites": {"V": {"Vzz_1e21_V_per_m2": -1.16, "asymmetry": 0.35, "isotope": "51V", "quadrupole_coupling_size_MHz": 1.46, "highest_NQR_line_MHz": 0.308}, "Cu1": {"Vzz_1e21_V_per_m2": 1.8, "asymmetry": 0.36, "isotope": "63Cu", "quadrupole_coupling_size_MHz": 9.58, "highest_NQR_line_MHz": 4.89}, "Cu2": {"Vzz_1e21_V_per_m2": -0.64, "asymmetry": 0.09, "isotope": "63Cu", "quadrupole_coupling_size_MHz": 3.42, "highest_NQR_line_MHz": 1.71}, "Cu3": {"Vzz_1e21_V_per_m2": 1.1, "asymmetry": 0.92, "isotope": "63Cu", "quadrupole_coupling_size_MHz": 5.84, "highest_NQR_line_MHz": 3.3}, "Au1": {"Vzz_1e21_V_per_m2": 7.45, "asymmetry": 0.56, "Vzz_axis": "at 39° to its shortest bond (to Cu)", "isotope": "197Au", "quadrupole_coupling_size_MHz": 98.6, "highest_NQR_line_MHz": 51.8}, "Au2": {"Vzz_1e21_V_per_m2": 5.53, "asymmetry": 0.51, "Vzz_axis": "along a", "isotope": "197Au", "quadrupole_coupling_size_MHz": 73.1, "highest_NQR_line_MHz": 38.1}}}, "ground_state": {"method": "r²SCAN", "program": "dft", "energy_above_hull_meV_per_atom": 39, "magnetic_order": "antiferromagnetic"}, "notes_on_the_results": {"notes": ["By Löwdin's projections in the DFT code, Au1's d orbitals hold 9.71 electrons, and dxy + dx²−y² − (dxz + dyz)/2 − dz² is +0.01, with z along the axis of Vzz; Au2's d orbitals hold 9.70 electrons, and dxy + dx²−y² − (dxz + dyz)/2 − dz² is +0.04, with z along the axis of Vzz. These counts move charge from anions to cations, so they compare only between sites with like neighbours, and to about 0.03 electron. A positive imbalance makes Vzz more positive, but uneven p orbitals, which aren't counted, often outweigh it.", "The gradient at Au1 and Au2 is less sure than the known error says. Those of linear gold(I) were 11 to 38% too small, and those of square-planar gold(III) up to 1.9 mm/s off, most of all where the measured one is near zero.", "At V, Cu1, Cu2 and Cu3, a coarser mesh of k-points may change the gradient by up to a quarter, or by 0.04 × 10²¹ V/m² where it is small.", "The gradients are those of the magnetic state, whose order, uneven filling of the orbitals or slight distortion can give a site a gradient or an asymmetry that the structure's symmetry forbids. Where it makes a site's atoms differ, the largest is given. Vzz runs from +4.88 to +5.53 at Au2, from −0.64 to −0.53 at Cu2 and from −0.95 to +1.10 at Cu3. An NQR line leaves out the hyperfine field of that order, which would split it.", "Where the asymmetry is near 1, Vzz's sign and axis say little."]}, "run_times": {"this_property": ["r²SCAN single point with electric field gradients (32 atoms, 224 k-points, spin-polarised): 4.7 min on 16 vCPUs (Intel Xeon).", "r²SCAN single point with electric field gradients on a coarser k-mesh as a check (32 atoms, 120 k-points, spin-polarised): 3.7 min on 16 vCPUs (Intel Xeon).", "r²SCAN single point (32 atoms, 192 k-points, spin-polarised): 10 min on 16 vCPUs (Intel Xeon).", "Together these used 5.0 vCPU-hours."]}}